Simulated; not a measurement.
{"formula": "InCrTaO6", "space_group": "P4_2nm", "property": "electric field gradients and quadrupole couplings", "method": {"name": "r²SCAN+U (U = 1 eV on Cr)", "program": "dft", "known_error": "In our tests on 74 crystals, none a known magnet or with a U, 83 quadrupole couplings lay typically 10% from the measured ones, but small ones can be far off, and in four salts with nearly degenerate d orbitals Fe's Mössbauer splittings were mostly 1.6 to 3 times too large."}, "notes": ["The gradients are for atoms at rest. Vzz is the tensor's principal value of largest size. A coupling is the size of eQVzz/h, for the isotope's tabulated quadrupole moment Q (Stone, IAEA, INDC(NDS)-0833, 2021). A site's number counts its element's sites in the structure's order.", "Spin–orbit coupling is left out, which can move the gradients at and beside In and Ta. In our tests it moved some heavy elements' by next to nothing, and Bi's in Bi₂Se₃ by over half.", "The gradients are those of the magnetic state, whose order, uneven filling of the orbitals or slight distortion can give a site a gradient or an asymmetry that the structure's symmetry forbids. Where it makes a site's atoms differ, the largest is given. An NQR line leaves out the hyperfine field of that order, which would split it.", "The remaining notes are on the crystal's structure and ground state.", "r²SCAN+U can choose the wrong magnetic order, or give one to a crystal that really has none."], "caution": "Some of these results are doubtful; see the notes after them.", "values": {"sites": {"In": {"Vzz_1e21_V_per_m2": 6.47, "asymmetry": 0.81, "Vzz_axis": "at right angles to c", "isotope": "115In", "quadrupole_coupling_size_MHz": 121, "highest_NQR_line_MHz": 19.0}, "Cr": {"Vzz_1e21_V_per_m2": -8.0, "asymmetry": 0.55, "isotope": "53Cr", "quadrupole_coupling_size_MHz": 29.0, "highest_NQR_line_MHz": 15.2}, "Ta": {"Vzz_1e21_V_per_m2": 15.7, "asymmetry": 0.46, "isotope": "181Ta", "quadrupole_coupling_size_MHz": 1204, "highest_NQR_line_MHz": 252}, "O1": {"Vzz_1e21_V_per_m2": 4.74, "asymmetry": 0.86, "isotope": "17O", "quadrupole_coupling_size_MHz": 2.93, "highest_NQR_line_MHz": 0.793}, "O2": {"Vzz_1e21_V_per_m2": -4.99, "asymmetry": 0.28, "isotope": "17O", "quadrupole_coupling_size_MHz": 3.09, "highest_NQR_line_MHz": 0.913}, "O3": {"Vzz_1e21_V_per_m2": 4.31, "asymmetry": 0.49, "isotope": "17O", "quadrupole_coupling_size_MHz": 2.67, "highest_NQR_line_MHz": 0.767}}}, "structure": {"cell": {"a": 4.678, "c": 9.289}, "sites": [["In", "2a", 0, 0, 0], ["Cr", "2a", 0, 0, 0.3316], ["Ta", "2a", 0, 0, 0.6641], ["O", "4c", 0.1827, 0.1827, 0.4965], ["O", "4c", 0.2031, 0.2031, 0.1817], ["O", "4c", 0.215, 0.215, 0.8196]], "relaxed_in": "r²SCAN+U (U = 1 eV on Cr)", "starting_structure": "a calculated one from the Alexandria database"}, "ground_state": {"method": "r²SCAN+U", "program": "dft", "energy_above_hull_meV_per_atom": 90, "magnetic_order": "ferromagnetic"}, "notes_on_the_results": {"notes": ["By Löwdin's projections, In's p orbital along the axis of Vzz holds 0.37 electrons, and the two across it 0.41 each on average. These counts move charge from anions to cations, so they compare only between sites with like neighbours, and to about 0.03 electron. In our tests an imbalance of under 0.2 electron followed the gradient poorly.", "Where the asymmetry is near 1, Vzz's sign and axis say little.", "The remaining notes are on the crystal's structure and ground state.", "The electrons with a U may settle in several states, and this is the lowest that a search found in this cell.", "In our tests on oxides of tetravalent or pentavalent Cr, so narrow a gap in r²SCAN with a U was typically a quarter of HSE06's. So it may be several times too narrow, though the only one that we could set against measurement was too wide."]}, "run_times": {"this_property": ["r²SCAN+U single point with electric field gradients (18 atoms, 196 k-points, spin-polarised): 76 s on 4 vCPUs (AMD EPYC).", "r²SCAN+U single point (18 atoms, 196 k-points, spin-polarised): 89 s on 4 vCPUs (AMD EPYC).", "Together these used 11 vCPU-minutes."]}}